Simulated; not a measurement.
{"formula": "Pd6Cu5Te", "space_group": "Immm", "property": "plasma frequency and Fermi velocity", "method": {"name": "r²SCAN", "program": "The DFT code and BoltzTraP2 26.3.1", "known_error": "In our tests on 28 metals, its plasma frequencies missed the measured ones by 13% in the median and were mostly too high, most of all in the magnets Fe and FeSn, at 1.7 and 2.6 times the measured."}, "notes": ["BoltzTraP2 interpolated the bands from 1513 irreducible k-points. The sums over the Fermi surface are at 300 K, without spin–orbit coupling. The plasma frequency is Drude's, unscreened. All electrons are taken to have one mean free path λ, which isn't calculated. Correlations that make electrons heavier are left out."], "structure": {"cell": {"a": 4.062, "b": 6.839, "c": 12.179}, "sites": [["Pd", "4g", 0, 0.2351, 0], ["Pd", "8l", 0, 0.2534, 0.3329], ["Cu", "2b", 0, 0.5, 0.5], ["Cu", "4i", 0, 0, 0.1707], ["Cu", "4j", 0.5, 0, 0.3233], ["Te", "2c", 0.5, 0.5, 0]], "relaxed_in": "r²SCAN", "starting_structure": "a calculated one from the Alexandria database"}, "values": {"plasma_frequency_eV": 4.07, "rms_fermi_velocity_1e5_m_per_s": 5.33, "resistivity_times_mean_free_path_1e-16_ohm_m2": 16.7, "lowest_plasma_frequency_eV": 3.43, "highest_plasma_frequency_eV": 4.99, "resistivity_times_mean_free_path_along_best_axis_1e-16_ohm_m2": 11.9, "resistivity_times_mean_free_path_along_worst_axis_1e-16_ohm_m2": 21.7}, "ground_state": {"method": "r²SCAN", "program": "dft", "energy_above_hull_meV_per_atom": 23, "magnetic_order": "none"}, "notes_on_the_results": {"notes": ["The plasma frequency is 4.99 eV along b, 3.61 along c and 3.43 along a, with a root mean square of 4.07. On their own k-mesh, these sums have 0.32 states per eV and atom at the Fermi level.", "The resistivity times λ is 11.9 × 10⁻¹⁶ Ω m² along b, 20.1 along c and 21.7 along a, with a harmonic mean of 16.7."]}, "run_times": {"this_property": ["r²SCAN single point with band energies, 9 runs (12 atoms, 300 k-points): from 12 s (bands at 93 k-points) to 41 s (bands at 504 k-points) on 16 vCPUs (AMD EPYC), summing to 4.2 min.", "BoltzTraP2, band interpolation and Boltzmann transport, 4 runs (12 atoms): from 4 s (5 bands, 93 irreducible k-points) to 12 s (6 bands, 1,513 irreducible k-points) on 4 vCPUs, summing to 26 s.", "Together these used 68 vCPU-minutes."]}}